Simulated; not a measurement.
{"material": "amorphous SiO₂/largely crystalline HfO₂ with an oxide layer of 50% Ce and 50% Ge", "family": "dipole layers between amorphous silica and largely crystalline hafnia", "design": {"dopant": "Ge", "codopant": "Ce", "share": 50}, "added_cations_1e14_per_cm2": {"Ce": 3.63, "Ge": 3.63}, "method": "Learned potentials made this structure. NEP89 quenched the two films, and PET-MAD relaxed them, and then, with every mass set to 25 u, melted the middle of the stack at 5000 K, held it at 3200 K for 4.5 ps, cooled it to 1400 K in 9 ps and then to 100 K, and relaxed it. r²SCAN at 500 eV (PAW, Γ point, dipole correction) then relaxed it for up to 12 steps, towards 0.12 eV/Å. Atoms tagged 0 stayed where the potentials put them, and those tagged 2 moved as one body. The undoped stacks' and crystalline oxides' values were calculated beforehand in the DFT code, with the same PAW files. A threshold shift is the vacuum step of a blank, which is the same stack with a layer of HfO₂, less this stack's.", "check_against_measurements": "This method missed its check: for six elements, differences between mean shifts were 0.32 V off, where 0.25 was allowed and predicting no change gives 0.44. That supports a large change's direction, and not its size. The other quantities are unchecked. No measured shift was compared for Ce. No measured shift was compared for Ge.", "limits": "There is no silicon channel, gate metal or fixed charge, and the layer was put at the interface by hand. The potentials have no explicit long-range electrostatics. PET-MAD's energies favour large dipoles more than r²SCAN's do, so it probably exaggerates differences between layers. The slab's free faces can set its gap. The melt's height is fixed by an assumed volume for each oxide, which the added thickness mostly repeats.", "note": "This is one small glass. Its step scatters from glass to glass by 0.6 to 1.2 V, depending on the layer, so only the mean of many is a prediction. A state's shares are as the DFT code divides it among the atoms, and another division would give other shares.", "zero_of_the_shifts": "The blank only adds HfO₂ to HfO₂, which should shift nothing, yet its vacuum step lies 0.26 ± 0.05 V from that of the stack with no layer, for an unknown cause. So the zero of these shifts is unsure by about that much, and those from the blank were mostly more negative than the measured ones.", "threshold_shift_of_all_cells_V": {"mean": -0.392, "standard_error": 0.061, "cells": 122, "mean_from_the_stack_with_no_layer": -0.126}, "r2SCAN": {"vacuum_step_hafnia_less_silica_eV": -1.907, "slab_gap_eV": 1.475, "highest_filled_state_shares": {"Si": 0.0, "O": 0.94, "Hf": 0.05, "Ce": 0.0, "Ge": 0.0}, "lowest_empty_state_shares": {"Si": 0.0, "O": 0.04, "Hf": 0.0, "Ce": 0.96, "Ge": 0.0}, "threshold_shift_V": 0.746, "largest_force_left_eV_per_angstrom": 0.054, "dopants": {"Ce": {"effective_coordination_number": 4.61, "oxygen_bond_angstrom": 2.224, "share_of_its_oxygens_on_Si": 0.21, "share_of_its_oxygens_on_Hf": 0.79}, "Ge": {"effective_coordination_number": 3.97, "oxygen_bond_angstrom": 1.756, "share_of_its_oxygens_on_Si": 0.25, "share_of_its_oxygens_on_Hf": 0.62}}, "Si_O_Si_bridges": 44, "oxygens_on_one_Si": 8, "O_O_bonds": 0}, "structure_from_the_learned_potentials": {"cell_angstrom": [10.5, 10.5, 30.0], "elements": "Si Si O O Si O Si O Si Si O O O O O O Si O O Si O O Si O O O O O Si O O O O Si O O Si Si O O Si O Si Si O O Si Si O O O O O O Si O O O O O O O Si O O Si O Si Si O O Si O O O O O O Hf O Hf O O O Hf O O O O O O O Hf O O Hf O O O Hf O Hf Hf Hf Hf O Hf O Hf Hf O Hf O O O O O Hf O O Hf Hf O O Hf Hf O O O O O O O O O Hf Hf O O O Hf O Hf Hf Ce O O Ge O O O Ge O O Ce Ge Ge O Ce Ce O O O O O O O O", "tags": "010100001110000111011110010011111110011000011100010101100011100111101110222111122111211111221222111121221221211221212112212121111211122211211112111111111111111111111111", "positions_angstrom": [[4.026, 0.804, 6.302], [9.102, 4.087, 13.947], [7.85, 9.579, 5.456], [8.073, 6.191, 10.168], [6.425, 9.243, 6.214], [7.815, 1.216, 8.67], [9.622, 6.257, 6.131], [5.628, 2.714, 8.949], [4.74, 7.966, 11.562], [2.689, 2.563, 10.818], [1.765, 5.634, 11.644], [0.784, 2.546, 5.611], [5.471, 4.987, 5.662], [0.204, 5.222, 5.431], [9.85, 6.064, 7.75], [6.215, 7.758, 10.948], [7.216, 2.584, 9.289], [2.114, 9.945, 9.747], [6.724, 6.075, 7.723], [7.183, 5.373, 9.087], [10.476, 4.564, 10.029], [3.602, 3.826, 10.369], [0.634, 4.478, 11.538], [9.876, 7.841, 5.784], [8.093, 5.905, 5.622], [4.646, 9.57, 11.825], [2.8, 4.302, 5.55], [1.184, 4.244, 7.624], [7.613, 7.112, 11.433], [7.378, 2.801, 10.883], [1.617, 6.341, 9.11], [2.13, 1.988, 9.419], [2.813, 3.851, 17.185], [4.717, 4.028, 9.237], [5.754, 5.115, 9.839], [3.598, 0.368, 7.835], [8.024, 10.09, 8.579], [2.058, 6.839, 10.594], [7.323, 6.324, 12.851], [4.524, 2.376, 6.146], [1.084, 0.961, 5.914], [5.212, 10.276, 5.83], [9.383, 9.387, 6.026], [8.903, 9.674, 11.367], [5.586, 4.982, 17.793], [3.56, 1.478, 11.607], [1.238, 4.073, 6.012], [2.177, 0.593, 8.624], [4.113, 4.438, 7.803], [4.278, 0.383, 14.029], [6.049, 7.687, 5.815], [3.572, 7.428, 10.567], [2.629, 0.649, 5.433], [7.95, 9.606, 10.075], [6.702, 2.889, 12.354], [6.734, 9.429, 7.816], [9.28, 9.691, 7.631], [1.032, 0.646, 7.502], [7.884, 3.946, 8.669], [1.43, 3.069, 11.7], [1.075, 8.003, 11.084], [10.432, 10.447, 5.333], [4.257, 4.004, 6.245], [8.432, 0.203, 12.492], [10.033, 4.606, 12.717], [1.277, 9.596, 11.095], [10.312, 10.22, 10.832], [0.467, 5.274, 8.644], [4.598, 0.576, 12.461], [8.816, 8.119, 11.846], [1.838, 10.049, 12.528], [6.55, 6.152, 6.129], [5.415, 9.755, 23.855], [7.88, 8.336, 22.513], [2.865, 9.879, 23.969], [1.081, 5.662, 17.041], [9.757, 5.192, 18.952], [0.182, 1.174, 21.954], [1.464, 4.579, 18.598], [10.388, 9.906, 24.012], [9.716, 1.332, 23.659], [1.547, 10.358, 20.231], [0.084, 8.199, 21.858], [5.619, 4.104, 12.674], [9.483, 4.67, 23.526], [6.85, 10.394, 20.303], [5.366, 4.71, 21.916], [4.24, 9.854, 19.709], [7.142, 3.898, 19.526], [3.38, 5.202, 19.199], [2.976, 6.536, 23.896], [7.904, 4.484, 22.342], [0.219, 1.331, 19.721], [0.48, 2.995, 23.805], [8.349, 6.362, 23.986], [6.636, 9.94, 22.286], [2.3, 7.842, 14.977], [10.244, 8.104, 18.121], [7.828, 6.558, 17.067], [3.264, 9.37, 17.918], [5.444, 1.28, 22.05], [5.975, 8.434, 19.663], [4.12, 8.218, 23.407], [1.809, 2.991, 22.28], [5.659, 0.565, 15.857], [2.632, 8.245, 21.993], [1.521, 9.942, 22.362], [8.674, 6.292, 21.108], [4.171, 1.032, 23.66], [7.032, 1.671, 19.142], [8.008, 9.117, 16.472], [9.542, 8.011, 23.564], [0.289, 6.422, 23.868], [5.346, 8.41, 21.702], [2.71, 4.784, 22.052], [1.908, 2.669, 20.241], [5.697, 1.722, 24.667], [3.595, 1.192, 20.099], [8.065, 2.533, 17.479], [8.567, 2.942, 24.368], [6.846, 6.31, 22.469], [8.859, 4.254, 20.453], [7.955, 0.852, 22.938], [0.452, 2.663, 18.186], [4.239, 4.919, 23.561], [5.196, 4.699, 19.814], [7.447, 1.03, 15.08], [5.025, 7.956, 18.022], [1.182, 6.267, 20.269], [3.396, 2.996, 23.73], [1.487, 9.601, 16.782], [0.031, 4.365, 21.816], [2.592, 7.509, 17.79], [5.468, 6.748, 23.843], [2.65, 1.127, 22.138], [1.603, 6.446, 22.298], [0.924, 7.562, 16.415], [6.235, 0.53, 17.768], [5.928, 4.275, 24.347], [7.279, 8.886, 14.133], [8.028, 7.314, 15.176], [4.705, 2.245, 16.1], [9.944, 7.132, 19.894], [6.757, 2.789, 23.428], [2.251, 9.918, 14.646], [1.846, 1.577, 15.658], [9.451, 0.26, 18.422], [8.808, 9.153, 17.968], [9.913, 7.584, 15.123], [4.144, 9.754, 16.231], [8.053, 8.325, 19.335], [3.075, 2.217, 16.725], [8.427, 5.223, 14.897], [5.067, 2.487, 19.646], [7.706, 4.59, 17.068], [8.312, 10.303, 14.195], [5.714, 5.717, 13.402], [9.977, 0.034, 14.801], [4.039, 6.119, 16.967], [10.048, 1.583, 16.316], [3.02, 1.099, 18.153], [9.902, 3.214, 15.059], [5.698, 5.885, 15.136], [6.12, 6.492, 20.32], [7.929, 3.148, 13.353], [8.938, 2.208, 20.276], [4.607, 6.967, 12.854], [5.96, 1.459, 12.493]]}, "structure_after_r2SCAN": {"cell_angstrom": [10.5, 10.5, 30.0], "elements": "Si Si O O Si O Si O Si Si O O O O O O Si O O Si O O Si O O O O O Si O O O O Si O O Si Si O O Si O Si Si O O Si Si O O O O O O Si O O O O O O O Si O O Si O Si Si O O Si O O O O O O Hf O Hf O O O Hf O O O O O O O Hf O O Hf O O O Hf O Hf Hf Hf Hf O Hf O Hf Hf O Hf O O O O O Hf O O Hf Hf O O Hf Hf O O O O O O O O O Hf Hf O O O Hf O Hf Hf Ce O O Ge O O O Ge O O Ce Ge Ge O Ce Ce O O O O O O O O", "tags": "010100001110000111011110010011111110011000011100010101100011100111101110222111122111211111221222111121221221211221212112212121111211122211211112111111111111111111111111", "positions_angstrom": [[4.026, 0.804, 6.302], [9.102, 3.818, 13.968], [7.85, 9.579, 5.456], [8.104, 6.153, 10.147], [6.425, 9.243, 6.214], [7.815, 1.216, 8.67], [9.622, 6.257, 6.131], [5.628, 2.714, 8.949], [4.76, 7.88, 11.551], [2.71, 2.519, 10.842], [1.707, 5.598, 11.683], [0.784, 2.546, 5.611], [5.471, 4.987, 5.662], [0.204, 5.222, 5.431], [9.85, 6.064, 7.75], [6.247, 7.678, 10.969], [7.206, 2.566, 9.296], [2.078, 9.931, 9.734], [6.724, 6.075, 7.723], [7.181, 5.357, 9.077], [10.476, 4.544, 10.033], [3.635, 3.78, 10.406], [0.61, 4.406, 11.55], [9.876, 7.841, 5.784], [8.093, 5.905, 5.622], [4.658, 9.487, 11.758], [2.8, 4.302, 5.55], [1.184, 4.244, 7.624], [7.644, 7.02, 11.438], [7.338, 2.709, 10.9], [1.652, 6.288, 9.111], [2.157, 1.976, 9.432], [2.705, 3.414, 17.164], [4.715, 4.019, 9.239], [5.755, 5.107, 9.841], [3.598, 0.368, 7.835], [8.024, 10.09, 8.579], [2.045, 6.77, 10.605], [7.365, 6.161, 12.818], [4.524, 2.376, 6.146], [1.084, 0.961, 5.914], [5.212, 10.276, 5.83], [9.383, 9.387, 6.026], [8.903, 9.595, 11.38], [5.53, 4.542, 17.759], [3.511, 1.398, 11.665], [1.238, 4.073, 6.012], [2.177, 0.593, 8.624], [4.113, 4.438, 7.803], [4.257, 0.103, 14.032], [6.049, 7.687, 5.815], [3.564, 7.338, 10.598], [2.629, 0.649, 5.433], [8.006, 9.558, 10.059], [6.671, 2.749, 12.37], [6.734, 9.429, 7.816], [9.28, 9.691, 7.631], [1.032, 0.646, 7.502], [7.883, 3.927, 8.694], [1.445, 3.024, 11.708], [1.032, 7.942, 11.007], [10.432, 10.447, 5.333], [4.257, 4.004, 6.245], [8.301, 0.038, 12.523], [10.013, 4.415, 12.752], [1.287, 9.522, 11.085], [10.33, 10.206, 10.99], [0.467, 5.274, 8.644], [4.545, 0.446, 12.477], [8.833, 8.038, 11.857], [1.941, 9.833, 12.521], [6.55, 6.152, 6.129], [5.283, 9.243, 23.859], [7.749, 7.824, 22.516], [2.733, 9.366, 23.972], [0.943, 5.24, 17.077], [9.626, 4.7, 18.958], [0.052, 0.68, 21.96], [1.366, 4.127, 18.592], [10.256, 9.394, 24.015], [9.585, 0.82, 23.662], [1.415, 9.865, 20.245], [-0.041, 7.679, 21.868], [5.615, 3.985, 12.711], [9.352, 4.157, 23.529], [6.73, 9.918, 20.304], [5.233, 4.213, 21.904], [4.131, 9.366, 19.706], [7.039, 3.418, 19.528], [3.305, 4.751, 19.165], [2.844, 6.024, 23.9], [7.773, 3.972, 22.345], [0.122, 0.852, 19.729], [0.348, 2.483, 23.808], [8.218, 5.85, 23.99], [6.504, 9.428, 22.289], [2.223, 7.393, 14.973], [10.171, 7.658, 18.145], [7.788, 6.151, 17.143], [3.221, 8.926, 17.877], [5.312, 0.768, 22.053], [5.88, 7.952, 19.67], [3.988, 7.706, 23.41], [1.678, 2.479, 22.283], [5.626, 0.147, 15.82], [2.5, 7.733, 21.996], [1.389, 9.43, 22.366], [8.581, 5.786, 21.134], [4.04, 0.52, 23.663], [6.946, 1.209, 19.136], [7.858, 8.7, 16.567], [9.41, 7.499, 23.567], [0.158, 5.909, 23.871], [5.208, 7.903, 21.701], [2.578, 4.271, 22.055], [1.812, 2.172, 20.244], [5.565, 1.21, 24.671], [3.512, 0.708, 20.114], [8.036, 2.122, 17.505], [8.435, 2.429, 24.371], [6.714, 5.798, 22.472], [8.741, 3.762, 20.469], [7.823, 0.34, 22.941], [0.362, 2.2, 18.182], [4.107, 4.407, 23.564], [5.102, 4.213, 19.788], [7.457, 0.705, 15.166], [4.969, 7.501, 18.003], [1.07, 5.755, 20.26], [3.264, 2.484, 23.733], [1.439, 9.145, 16.784], [-0.089, 3.858, 21.827], [2.558, 7.047, 17.742], [5.336, 6.236, 23.846], [2.518, 0.615, 22.141], [1.471, 5.934, 22.302], [0.831, 7.133, 16.397], [6.144, 0.12, 17.753], [5.796, 3.762, 24.35], [7.177, 8.616, 14.19], [7.888, 6.993, 15.257], [4.644, 1.805, 16.143], [9.827, 6.629, 19.887], [6.625, 2.277, 23.431], [2.252, 9.501, 14.631], [1.788, 1.117, 15.672], [9.358, -0.184, 18.424], [8.73, 8.7, 18.024], [9.792, 7.246, 15.174], [4.113, 9.318, 16.192], [7.978, 7.86, 19.392], [3.006, 1.775, 16.74], [8.395, 4.916, 14.935], [4.968, 2.014, 19.66], [7.74, 4.185, 17.094], [8.248, 9.998, 14.178], [5.743, 5.615, 13.363], [9.916, -0.376, 14.792], [3.997, 5.69, 16.952], [9.974, 1.185, 16.292], [2.953, 0.638, 18.159], [9.87, 2.886, 15.065], [5.78, 5.802, 15.104], [6.026, 6.0, 20.304], [7.914, 2.905, 13.369], [8.841, 1.727, 20.291], [4.643, 6.887, 12.857], [5.894, 1.348, 12.544]]}, "run_times": ["melt and quench of 2 cells with the learned potential PET-MAD, 64 runs (168 atoms): 2,917 to 5,629 s each on 4 vCPUs (AMD EPYC, Intel Xeon).", "r²SCAN relaxation, 128 runs (168 atoms): 474 to 12,619 s each on 16 vCPUs (AMD EPYC, Intel Xeon).", "HSE06 single point, 4 runs (168 atoms): 518 to 1,249 s each on 16 vCPUs (AMD EPYC, Intel Xeon)."]}